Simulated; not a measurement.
{"formula": "La4CoAl", "space_group": "P2_1/m", "property": "plasma frequency and Fermi velocity", "method": {"name": "r²SCAN", "program": "The DFT code and BoltzTraP2 26.3.1", "known_error": "In our tests on 28 metals, its plasma frequencies missed the measured ones by 13% in the median and were mostly too high, most of all in the magnets Fe and FeSn, at 1.7 and 2.6 times the measured."}, "notes": ["BoltzTraP2 interpolated the bands from 3458 irreducible k-points. The sums over the Fermi surface are at 300 K, without spin–orbit coupling. The plasma frequency is Drude's, unscreened. All electrons are taken to have one mean free path λ, which isn't calculated. Correlations that make electrons heavier are left out.", "These are the figures of the magnetic order that is given, and can change much with that order.", "The remaining notes are on the crystal's structure and ground state.", "r²SCAN puts the magnetic metals Cr, Fe and Co too low in energy beside many of their compounds, so one that has been made can seem unstable, most of all where that element is among its competing phases."], "caution": "The crystal's structure or ground state is in some doubt; see the notes after the results.", "structure": {"cell": {"a": 5.787, "b": 7.118, "c": 8.611, "beta": 102.73}, "sites": [["La", "2e", 0.0992, 0.25, 0.0372], ["La", "2e", 0.7882, 0.25, 0.6063], ["La", "4f", 0.3734, 0.5059, 0.7724], ["Co", "2e", 0.6618, 0.25, 0.9389], ["Al", "2e", 0.231, 0.25, 0.4173]], "relaxed_in": "r²SCAN", "starting_structure": "a calculated one from the Alexandria database"}, "values": {"plasma_frequency_eV": 2.26, "rms_fermi_velocity_1e5_m_per_s": 2.43, "resistivity_times_mean_free_path_1e-16_ohm_m2": 25.2, "lowest_plasma_frequency_eV": 1.9, "highest_plasma_frequency_eV": 2.56, "resistivity_times_mean_free_path_along_best_axis_1e-16_ohm_m2": 20.1, "resistivity_times_mean_free_path_along_worst_axis_1e-16_ohm_m2": 32.7, "spin_polarisation_of_current_percent": 7}, "ground_state": {"method": "r²SCAN", "program": "dft", "energy_above_hull_meV_per_atom": 79, "magnetic_order": "ferromagnetic", "kind_of_order_is_decided_in_this_method": false}, "notes_on_the_results": {"notes": ["The plasma frequency is 2.56 eV along [101], 2.28 along b and 1.90 at 22° from [10−1], with a root mean square of 2.26.", "The resistivity times λ is 20.1 × 10⁻¹⁶ Ω m² along [101], 25.8 along b and 32.7 at 23° from [10−1], with a harmonic mean of 25.2.", "The mean plasma frequency is 1.66 eV for the majority spin and 1.54 eV for the minority spin, which add in squares. In these sums the two spins have 0.50 and 0.46 states per eV and atom, with root-mean-square velocities of 2.47 and 2.39 × 10⁵ m/s. With one relaxation time, the current's spin polarisation is 7%, in favour of the majority spin.", "The remaining notes are on the crystal's structure and ground state.", "The magnetic order is undecided, since a rougher run with opposed spins, which are slight within the atomic spheres, ended near or below parallel spins and wasn't followed up. DFT often gives a metal weak moments that the real one lacks, so this one's may not be real."]}, "run_times": {"this_property": ["r²SCAN single point with band energies, 15 runs (12 atoms, 270 k-points, spin-polarised): from 55 s (bands at 73 k-points) to 3.5 min (bands at 320 k-points) on 16 vCPUs, summing to 26 min.", "BoltzTraP2, band interpolation and Boltzmann transport, 4 runs (12 atoms): from 5 s (17 bands, 73 irreducible k-points) to 11 s (18 bands, 1,265 irreducible k-points) on 4 vCPUs (Intel Xeon), summing to 26 s.", "BoltzTraP2, band interpolation and Boltzmann transport (12 atoms, 18 bands, 3,458 irreducible k-points): 29 s on 32 vCPUs (AMD EPYC).", "Together these used 7.3 vCPU-hours."]}}